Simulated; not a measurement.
{"formula": "Tb2S3", "space_group": "Pnma", "property": "point defect", "of": {"defect": "Zr on Tb's site", "site": ["Tb", "4c", 0.01, 0.25, 0.1866]}, "method": {"name": "HSE06 supercell at one k-point, with the atoms held where r²SCAN left them after a search in PBEsol, and corrected for its size", "program": "VASP 6.6.1, with our DFT code for the band gap and the permittivities, and pydefect 0.10.1 for the correction"}, "notes": ["Charges from +1 to −1 were calculated, in a supercell of 60 atoms whose images lie 10.5 Å apart. There, at one mean-value k-point, away from Γ, VASP relaxed eleven defect structures with PBEsol, and then, with r²SCAN, the best at each charge that the defect held. A relaxation stops, often at its first step in the second functional, once it is predicted to gain under 4 meV more in the first or 8 meV in the second, and that gain is counted. One that runs out of steps may have up to 50 meV left. The size correction (after Kumagai and Oba) uses a static permittivity of 16.9 to 18.4 by axis. Of two sites it is on the one that is lowest at a charge of +1, by 0.25 eV in PBEsol. Its other charges were started only there, and on another site its levels may differ.", "Only the nearest neighbours are listed, so longer bonds may be left out.", "A shallow level's depth isn't the hybrid's own, since the model takes its mass and permittivity from the study in r²SCAN.", "The remaining notes are on the crystal's structure and ground state.", "Tb is calculated as trivalent, with its 4f electrons held in the core, so their moment and levels are left out. Its PAW file is pslibrary's, regenerated with an added f projector that was set by agreement with VASP."], "caution": "Some of these results are doubtful; see the notes after them.", "structure": {"cell": {"a": 10.676, "b": 3.886, "c": 10.503}, "sites": [["Tb", "4c", 0.01, 0.25, 0.1866], ["Tb", "4c", 0.1919, 0.25, 0.504], ["S", "4c", 0.1193, 0.25, 0.9444], ["S", "4c", 0.2724, 0.25, 0.1961], ["S", "4c", 0.454, 0.25, 0.8731]], "relaxed_in": "r²SCAN", "starting_structure": "a calculated one from the Materials Project"}, "values": {"host_band_gap_eV": 1.32, "stable_charges": [1, 0], "transition_levels": [{"charges": "+1/0", "above_valence_band_eV": 1.3, "below_conduction_band_eV": 0.02, "kind": "shallow donor"}]}, "ground_state": {"method": "r²SCAN", "program": "our DFT code", "energy_above_hull_meV_per_atom": 0, "magnetic_order_without_4f_moments": "none"}, "notes_on_the_results": {"notes": ["VASP then ran HSE06 on two of the defect's structures and on the perfect cell, with the atoms held. Those are the states that were stable in r²SCAN or might become so, with any other spin that lay lowest in PBEsol but that neither of the two could hold, and the hybrid hasn't tested any other charge. The valence-band top is the perfect cell's highest level, moved by r²SCAN's step from its k-point to the true top, and the gap of 1.3 eV is HSE06's by our DFT code. The 4f electrons of Tb are held in the core, so any band edge, level or trapping that they would bring is left out.", "As the Fermi level rises through the gap, the defect's charge goes from +1 to 0. (+1/0) is shallow: no deeper state of its electron was found, and a hydrogen-like model with a calculated band mass of 0.45 free-electron masses binds it by roughly 0.02 eV. No negative state was found to be stable in the gap.", "Counting from the valence-band top, the study from r²SCAN's energies, in the same gap, has (+1/0) shallow, about 0.02 eV from the conduction-band bottom by a hydrogen-like model.", "At a charge of +1, it has 7 S at 2.62 to 2.75 Å, where Tb had 7 S at 2.75 to 2.82 Å.", "Where Zr has a partly filled d or f shell, its levels are less sure, since its structures and spins come from semilocal functionals, and a hybrid too can misplace such a shell. At a charge of −1 the extra electrons spread widely from each of the search's usual starting structures that settled in PBEsol, whose conduction band lies too low. So four distorted starting structures were relaxed again at a k-point where that band lies 0.85 eV higher. None gave a settled structure with those electrons localised in the gap. A DX centre isn't ruled out.", "The remaining notes are on the crystal's structure and ground state.", "At its size, the gap in r²SCAN is typically 20 to 40% too narrow, by our tests, and can be under half the real one."], "on_the_method": {"known_error": "Twenty donors' levels were 0.13 eV from measured ones on average, but the eight deeper than 0.1 eV were 0.3 off and the worst 1.2."}}, "run_times": {"this_property": ["Our DFT code, r²SCAN single point (20 atoms, 24 k-points): 10 s on 4 vCPUs (AMD EPYC).", "Our DFT code, HSE06 single point (20 atoms, 32 k-points): 84 s on 32 vCPUs (AMD EPYC).", "Our DFT code, r²SCAN single point with band energies (20 atoms, 48 k-points, bands at 4 k-points): 20 s on 4 vCPUs (AMD EPYC).", "Our DFT code, r²SCAN DFPT Γ-point phonons, permittivity and Born charges with their ground state (20 atoms, 72 k-points, 432-point k-mesh for the field's response in a reduced basis): 13 min on 16 vCPUs (AMD EPYC).", "pydefect, finite-size charge corrections, 11 runs: 2 to 3 s each on 4 vCPUs, summing to 29 s.", "Its runs, timed or not, include those on the perfect crystal, and the semilocal search for the defect's structures."]}}